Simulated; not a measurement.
{"formula": "TlIn5S8", "space_group": "Cm", "property": "relaxed structure and formation energy", "method": {"name": "r²SCAN", "program": "our DFT code", "known_error": "On compounds other than oxides and halides in our tests, it missed measured formation enthalpies by 0.06 eV per atom and volumes by 1.6% on average. Its competing phases and elements may have used any of our builds. Put on one zero, their energies agreed within 0.13 meV per atom in nine of ten, but about one magnetic run in fifty ended in another state."}, "notes": ["A learned potential took the relaxation's first steps, and DFT finished it. No distortion of lower symmetry was looked for, except any that an order of spins or orbitals brings, so the crystal may be unstable against one.", "The values with spin–orbit coupling rest on a further run, with no atom moved. All the others leave it out. In our tests on six compounds, our DFT code and VASP differed by 0.01 eV per atom on average in the coupling's effect on the formation energy.", "The hull is built from a list of measured and predicted phases of these elements, in the same method. Most of those were relaxed by a learned potential and then loosely by DFT, which in a few left the potential's cell as it was.", "Without spin–orbit coupling, which lowers free atoms of Tl, Pb, Bi and Po, the cohesive energy is too high.", "A label such as In1 counts that element's sites, in the structure's order.", "The formation energy is relative to hcp Tl, tetragonal In and orthorhombic S₈.", "The relaxed crystal is itself among the listed phases, one from the Materials Project.", "The gap in r²SCAN is typically 20 to 30% too narrow, by our tests."], "structure": {"cell": {"a": 19.226, "b": 3.874, "c": 9.299, "beta": 103.26}, "sites": [["Tl", "2a", 0, 0, 0], ["In", "2a", 0.1143, 0, 0.4263], ["In", "2a", 0.1835, 0, 0.8516], ["In", "2a", 0.4685, 0, 0.5159], ["In", "2a", 0.7571, 0, 0.18], ["In", "2a", 0.8256, 0, 0.6112], ["S", "2a", 0.0545, 0, 0.6422], ["S", "2a", 0.2304, 0, 0.3619], ["S", "2a", 0.3023, 0, 0.0408], ["S", "2a", 0.401, 0, 0.734], ["S", "2a", 0.5386, 0, 0.3016], ["S", "2a", 0.6337, 0, 0.9907], ["S", "2a", 0.7079, 0, 0.6702], ["S", "2a", 0.8834, 0, 0.3932]], "relaxed_in": "r²SCAN", "before_relaxation": {"source": "a calculated one from the Materials Project", "space_group": "Cm", "cell": {"a": 19.208, "b": 3.878, "c": 9.29, "beta": 103.16}, "sites": [["Tl", "2a", 0, 0, 0], ["In", "2a", 0.1149, 0, 0.4268], ["In", "2a", 0.1839, 0, 0.8518], ["In", "2a", 0.469, 0, 0.5153], ["In", "2a", 0.758, 0, 0.1791], ["In", "2a", 0.8259, 0, 0.6098], ["S", "2a", 0.055, 0, 0.6431], ["S", "2a", 0.2311, 0, 0.3617], ["S", "2a", 0.3032, 0, 0.0399], ["S", "2a", 0.401, 0, 0.7328], ["S", "2a", 0.5394, 0, 0.3019], ["S", "2a", 0.6342, 0, 0.9914], ["S", "2a", 0.7082, 0, 0.6698], ["S", "2a", 0.8841, 0, 0.3918]]}}, "values": {"formation_energy_eV_per_atom": -0.747, "energy_above_hull_meV_per_atom": 6, "cohesive_energy_eV_per_atom": 3.44, "band_gap_eV": 2.12, "gap_is_direct": false, "least_direct_gap_eV": 2.21, "density_g_per_cm3": 5.1, "volume_Å3_per_atom": 24.07, "magnetic_order": "none", "formation_energy_with_spin_orbit_eV_per_atom": -0.734, "band_gap_with_spin_orbit_eV": 2.11, "least_direct_gap_with_spin_orbit_eV": 2.19, "dimensions_of_bonding": 3, "is_polar": true, "nearest_neighbours_Å": {"In–S": 2.44, "Tl–S": 3.24}, "neighbours": {"Tl": "7 S at 3.24 to 3.71 Å [2 more S at 4.36 Å]", "In1 and In5": "6 S (4 at 2.44 to 2.54 and 2 at 3.20 to 3.24 Å)", "In2, In3 and In4": "6 S at 2.54 to 2.78 Å [InS₆ octahedron, angles 79 to 100°]", "S1": "4 In (1 at 2.53, 2 at 2.64 and 1 at 2.78 Å) and 1 Tl at 3.71 Å", "S2 and S7": "5 In (3 at 2.44 to 2.70 and 2 at 3.20 to 3.24 Å)", "S3": "3 In (1 at 2.54 and 2 at 2.59 Å)", "S4 and S5": "3 In at 2.53 to 2.65 Å and 2 Tl at 3.35 to 3.37 Å", "S6": "3 In (1 at 2.61 and 2 at 2.63 Å) and 2 Tl at 3.24 Å", "S8": "4 In (1 at 2.53, 2 at 2.62 and 1 at 2.76 Å)"}, "shortest_distances_of_other_pairs_Å": {"In–In": 3.62, "Tl–Tl": 3.87}, "lowest_mixture_of_other_formulas": [{"formula": "TlIn3S5", "space_group": "C2/m", "share_of_atoms": 0.643, "formation_energy_eV_per_atom": -0.745, "structure_is_from": "the Materials Project"}, {"formula": "In2S3", "space_group": "I4_1/amd", "share_of_atoms": 0.357, "formation_energy_eV_per_atom": -0.767, "structure_is_from": "the Materials Project"}], "energy_above_that_mixture_meV_per_atom": 6}, "notes_on_the_results": {"notes": ["Through its 7 S, Tl shares faces with 2 Tl and 1 In, edges with 4 In, and corners with 11 In. Through its 6 S, each In shares faces with 0 to 1 Tl and 0 to 1 In, edges with 0 to 2 Tl and 4 to 6 In, and corners with 2 to 3 Tl and 4 to 6 In (In–S–In 116 to 137°).", "No other structure of this formula was found to lie lower.", "No moments survive from a start with parallel spins.", "The band gap is indirect, from a point near k = (1, 0.18, 0) to the zone-boundary point k = (1, 0, 0). At their nearest, the two edges' k-points lie 0.30 Å⁻¹ apart. The least direct gap lies at the zone-boundary point k = (1, 0, 0). Here k is in the reciprocal axes of the conventional cell."]}, "run_times": {"relaxation_and_ground_state": ["Our DFT code, r²SCAN single point, 2 runs (14 atoms): 20 s (25 k-points) and 56 s (36 k-points, spin-polarised) on 4 vCPUs (Intel Xeon).", "Our DFT code, r²SCAN relaxation, 2 runs (14 atoms): 10 s (36 k-points, 9 steps) and 16 s (144 k-points, 2 steps) on 16 vCPUs.", "Our DFT code, r²SCAN single point with band energies (14 atoms, 36 k-points, bands at 61 k-points): 9 s on 16 vCPUs (AMD EPYC).", "Our DFT code, r²SCAN single point with band energies (14 atoms, 36 k-points, bands at 18 k-points): 36 s on 4 vCPUs (Intel Xeon).", "Our DFT code, r²SCAN+SOC single point with band energies (14 atoms, 25 k-points, bands at 11 k-points): 17 s on 16 vCPUs (Intel Xeon).", "Together these used 21 vCPU-minutes."]}}